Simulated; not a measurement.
{"formula": "MgCoTeO6", "space_group": "P312", "property": "altermagnetism and spin splitting", "method": {"name": "r²SCAN+U (U = 2.3 eV on Co)", "program": "dft", "known_error": "Its classing of a given order agreed with a second analysis for all 137 antiferromagnets in our tests, so it is as sure as the calculated order and structure."}, "notes": ["These values belong to the calculated collinear order, which may well not be the real one, and another order would have others.", "The values leave out spin–orbit coupling.", "The remaining notes are on the crystal's structure and ground state.", "In our tests on oxides, the gap in r²SCAN with a U missed measured ones by 0.5 eV on average, and was about as often too wide as too narrow.", "r²SCAN+U can choose the wrong magnetic order, or give one to a crystal that really has none."], "values": {"is_altermagnet": false, "largest_spin_moment_within_a_sphere_μB": 0.94}, "structure": {"cell": {"a": 4.928, "c": 4.519}, "sites": [["Mg", "1a", 0, 0, 0], ["Co", "1d", "1/3", "2/3", 0.5], ["Te", "1f", "2/3", "1/3", 0.5], ["O", "6l", 0.0077, 0.3581, 0.7282]], "relaxed_in": "r²SCAN+U (U = 2.3 eV on Co)", "starting_structure": "a guess, made by putting other elements into a structure that a learned potential had relaxed, and scaling its cell"}, "ground_state": {"method": "r²SCAN+U", "program": "dft", "energy_above_hull_meV_per_atom": 48, "magnetic_order": "antiferromagnetic"}, "notes_on_the_results": {"notes": ["In the calculated order, spins are opposed in all of the Co–Co pairs at 4.52 Å and in 2/3 at 4.93 Å. The real crystal's pattern can be another.", "It isn't an altermagnet, since a translation takes one spin's atoms to the other's, which makes the two spins' bands the same at every k-point. None of the orders that were searched is one."]}}